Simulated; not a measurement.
{"property": "hyperfine couplings of a paramagnetic defect, as ESR and ENDOR would see them", "host": "α-quartz SiO₂", "formula": "SiO2", "defect": "Ga on a site of Si next to N on a site of O", "symbol": "Ga_Si–N_O", "charge": -1, "spin_S": "1/2", "method": "Every coupling is calculated by DFT, and not measured, in the plane-wave PAW program VASP 6.6.1 (a patched build), with the tensors as in Szász, Hornos, Marsman and Gali (Phys. Rev. B 88, 075202). Each is under its method's name: the screened hybrid HSE06; DD-PBE0, an unscreened hybrid with a share of 1/ε∞ = 0.417 of exact exchange (with ε∞ from r²SCAN in our DFT code); the meta-GGA r²SCAN; or the GGA PBEsol. With less exact exchange a trapped carrier tends to spread further. The cell has 144 sites, on r²SCAN's lattice from our DFT code, with the Γ point alone, a cutoff of 405 eV and the PAW files Ga_d_GW, N, O and Si_GW. The starting structure and the spin came from an earlier search over sites, shapes and spins, in r²SCAN and HSE06 in our DFT code. HSE06 relaxed it at that spin, aiming at forces under 0.05 eV/Å. Each method was then made self-consistent at that one structure and spin, from HSE06's orbitals. The contact term includes VASP's perturbative term for the core's polarisation at N and O, which VASP finds with a GGA's potential in every method. It leaves out the frozen core's polarisation at Ga and Si. The calculation is scalar-relativistic, with no spin–orbit coupling, and so has no g shift and no orbital term. It has no vibrations either. Nuclear spins, moments and abundances are from EasySpin's table, after Stone (IAEA INDC(NDS)-0658 and 0650).", "lab_check": "For nuclei other than transition-metal guests' own, the method passed its check against 73 measured couplings of 45 centres: HSE06's median error in a coupling's size was 7%, with 65 within 30%. DD-PBE0's was 7%, r²SCAN's 10% and PBEsol's 19%. HSE06's median error in 16 measured quadrupole couplings' sizes was 8%, and 58 of 71 centres had the point group of their source's model. Signs weren't checked, and many of the measured values were read from abstracts or from others' tables. Another 8 measured centres have no finished calculation.", "known_error": "In tests in HSE06 on a few centres, the largest coupling of the atom with the most spin changed by up to 7% in a cell twice as large (5 centres, in SiC, AlN, Si₃N₄ and HfO₂), by up to 3% with a higher cutoff and finer grids (9 centres), and by under 1% when relaxed further (10). In the first two of those tests, weaker couplings changed by up to 11% and 6%. All of those were at the Γ point. For five more centres in smaller cells of InGaZnO₄, In₂O₃ and ZnO, three of them at a mean-value point, the higher cutoff and finer grids changed none by over 4%. In narrower gaps the spin reaches further, and the errors are larger: for Se⁺ in Si, in PBEsol, 512 sites on a mesh changed the nearest Si's coupling by about 20%, and a weaker one by over a factor of two. Each PAW file was tested on a few small radicals or free ions, against all-electron X2C in PySCF in the same functional, with the coupling's operator by our own code. Each isotope below has VASP's error in a for the worst test with s-like spin, and for the worst with pure p or d spin, whose a comes from polarisation alone, where there was such a test. Those errors are percentages of the all-electron HSE06 value, and a positive one lies on the side away from zero. With p or d spin, much of r²SCAN's and PBEsol's difference from HSE06 in a is this error in the core's treatment, so b and the atoms' spins compare the functionals more fairly. The field gradients weren't tested in that way. Quadrupole couplings of B, Zn, Ga, Ge and In may be somewhat off. Searching 61 defects again, with three times the random moves, found a lower state at 7 of their 183 stable charges (4%).", "definitions": "Couplings are for H = S·A·I, with the state's whole spin S, and include the sign of the isotope's magnetic moment. The isotropic part a is the contact term. The axial part b is half of the dipolar principal value of largest size, so an axial tensor has a + 2b along its axis and a − b across it. At g = 2, 28.0 MHz splits a line by 1 mT. Vzz is the electric field gradient's principal value of largest size, and η is |Vxx − Vyy|/|Vzz|. In the methods other than HSE06, b and Vzz are from the principal values whose axes lie nearest to HSE06's. An atom's spin is the net spin, in electrons, of all the space that is nearer to it than to any other atom, so a vacancy's is shared among its neighbours. The parts by angular momentum are those within its PAW sphere, which misses much of a diffuse orbital and can take in some of a neighbour's. Places are in Å from the defect's middle. They and the axes are in the Cartesian frame of the primitive cell below. A small v is a vacancy.", "structure_in_HSE06": {"in_words": "One Ga lies on a 4-fold site of Si, with 3 O at 1.81 Å and 1 N at 1.87 Å. One N lies 0.33 Å from a 2-fold site of O, with 1 Si at 1.69 Å and 1 Ga at 1.87 Å. Those two atoms are 1.87 Å apart.", "atoms_as_element_x_y_z_spin": ["Ga 0.48 0.37 -0.71 0.00", "N -0.48 -0.37 0.71 0.91", "Si -2.07 0.00 1.14 0.02", "O -0.14 1.96 -1.32 0.00", "O 2.18 0.65 -0.15 0.01", "O 0.44 -0.81 -2.08 0.01"]}, "spin_on_all_atoms_by_element": {"HSE06": {"Ga": 0.0, "N": 0.91, "O": 0.07, "Si": 0.02}, "DD-PBE0": {"Ga": 0.0, "N": 0.92, "O": 0.06, "Si": 0.02}, "r²SCAN": {"Ga": 0.0, "N": 0.9, "O": 0.09, "Si": 0.01}, "PBEsol": {"Ga": 0.0, "N": 0.86, "O": 0.11, "Si": 0.02}}, "isotopes": {"⁶⁹Ga": {"I": "3/2", "γ/2π_MHz/T": 10.248, "Q_barn": 0.171, "natural_abundance_percent": 60.108, "tests_on_radicals": {"with s-like spin": {"all_electron_a_in_HSE06_MHz": 1783, "VASP's_error_percent": {"HSE06": -1, "r²SCAN": -3, "PBEsol": 0}}, "with pure p spin": {"all_electron_a_in_HSE06_MHz": -310, "VASP's_error_percent": {"HSE06": 22, "r²SCAN": 31, "PBEsol": 5}}, "VASP's_error_in_b_in_HSE06_percent": -2}}, "¹⁴N": {"I": "1", "γ/2π_MHz/T": 3.078, "Q_barn": 0.02044, "natural_abundance_percent": 99.632, "tests_on_radicals": {"with s-like spin": {"all_electron_a_in_HSE06_MHz": 127, "VASP's_error_percent": {"HSE06": 2, "r²SCAN": 13, "PBEsol": 5}}, "with pure p spin": {"all_electron_a_in_HSE06_MHz": 26.2, "VASP's_error_percent": {"HSE06": 6, "r²SCAN": 67, "PBEsol": 22}}, "VASP's_error_in_b_in_HSE06_percent": 3}}, "²⁹Si": {"I": "1/2", "γ/2π_MHz/T": -8.465, "natural_abundance_percent": 4.6832, "tests_on_radicals": {"with s-like spin": {"all_electron_a_in_HSE06_MHz": -416, "VASP's_error_percent": {"HSE06": 1, "r²SCAN": -5, "PBEsol": 2}}, "with pure p spin": {"all_electron_a_in_HSE06_MHz": -145, "VASP's_error_percent": {"HSE06": 3, "r²SCAN": -15, "PBEsol": 8}}, "VASP's_error_in_b_in_HSE06_percent": -1}}, "¹⁷O": {"I": "5/2", "γ/2π_MHz/T": -5.774, "Q_barn": -0.0256, "natural_abundance_percent": 0.038, "tests_on_radicals": {"with s-like spin": {"all_electron_a_in_HSE06_MHz": -275, "VASP's_error_percent": {"HSE06": 3, "r²SCAN": 15, "PBEsol": 6}}, "with pure p spin": {"all_electron_a_in_HSE06_MHz": -58.8, "VASP's_error_percent": {"HSE06": 5, "r²SCAN": 69, "PBEsol": 19}}, "VASP's_error_in_b_in_HSE06_percent": 2}}}, "about_the_shells": "No symmetry was imposed on the runs. The approximate point group has those of the crystal's operations that keep the nearby atoms within 0.07 Å (0.2 Å in a flexible network, if its bonds match), and the main spins and their couplings within 15%, in HSE06 or on a mesh if one was run. Spins and tensors are averaged over it, since the supercell and its k-point often have less symmetry than the defect. Where they split like nuclei by more than that, the group found is too low. A shell is the nuclei of one element that lie about as far from the defect's middle and whose principal values match within about 5% of the largest, by symmetry or by chance. Its values are their mean, and its place, neighbours and axis are those of one of them. Only the defect's own atoms, those with the most spin and the most strongly coupled are given, and none that lies nearly as close to the defect's image in the next cell. The values are for one frozen structure, whose spin can be gathered on fewer atoms than ESR finds. A real centre that hops or tunnels between like distortions shows their average, and one on another of the host's sites may differ.", "approximate_point_group": "C1", "shells": [{"nucleus": "⁶⁹Ga", "count": 1, "role": "the defect's own", "place_Å": "0.48 0.37 -0.71", "from_the_nearest_atom_with_the_most_spin_Å": 1.87, "neighbours": "3 O at 1.81 Å and 1 N at 1.87 Å", "spin_on_each_atom": {"HSE06": 0.003, "DD-PBE0": 0.002, "r²SCAN": 0.0, "PBEsol": 0.003}, "spin_in_its_sphere_in_HSE06": {"s": -0.007, "p": -0.008, "d": 0.01}, "isotropic_a_MHz": {"HSE06": -127, "DD-PBE0": -134, "r²SCAN": -140, "PBEsol": -126}, "axial_b_MHz": {"HSE06": 3.94, "DD-PBE0": 4.08, "r²SCAN": 4.25, "PBEsol": 3.91}, "principal_values_in_HSE06_MHz": [-132, -130, -119], "axis_of_b_in_HSE06": "0.16 0.70 0.70", "quadrupole_coupling_eQVzz/h_MHz": {"HSE06": -14.5, "DD-PBE0": -15.0, "r²SCAN": -14.6, "PBEsol": -14.2}, "η_in_HSE06": 0.51}, {"nucleus": "¹⁴N", "count": 1, "role": "the defect's own and the one with the most spin in HSE06", "place_Å": "-0.48 -0.37 0.71", "neighbours": "1 Si at 1.69 Å and 1 Ga at 1.87 Å", "spin_on_each_atom": {"HSE06": 0.905, "DD-PBE0": 0.92, "r²SCAN": 0.899, "PBEsol": 0.864}, "spin_in_its_sphere_in_HSE06": {"s": 0.019, "p": 0.553}, "isotropic_a_MHz": {"HSE06": 22.9, "DD-PBE0": 26.3, "r²SCAN": 49.8, "PBEsol": 17.9}, "core's_part_of_a_in_HSE06_MHz": -39.5, "axial_b_MHz": {"HSE06": 40.0, "DD-PBE0": 40.2, "r²SCAN": 40.3, "PBEsol": 38.0}, "principal_values_in_HSE06_MHz": [103, -17.6, -16.6], "axis_of_b_in_HSE06": "0.29 0.75 0.60", "quadrupole_coupling_eQVzz/h_MHz": {"HSE06": 5.65, "DD-PBE0": 5.7, "r²SCAN": 5.61, "PBEsol": 5.38}, "η_in_HSE06": 0.44}, {"nucleus": "²⁹Si", "count": 1, "place_Å": "-2.07 0.00 1.14", "from_the_nearest_atom_with_the_most_spin_Å": 1.69, "neighbours": "3 O at 1.62 to 1.63 Å and 1 N at 1.69 Å", "spin_on_each_atom": {"HSE06": 0.019, "DD-PBE0": 0.018, "r²SCAN": 0.015, "PBEsol": 0.019}, "spin_in_its_sphere_in_HSE06": {"s": -0.005, "p": -0.004, "d": 0.012}, "isotropic_a_MHz": {"HSE06": 43.4, "DD-PBE0": 46.8, "r²SCAN": 45.6, "PBEsol": 40.9}, "axial_b_MHz": {"HSE06": 1.44, "DD-PBE0": 1.34, "r²SCAN": 1.27, "PBEsol": 1.57}, "principal_values_in_HSE06_MHz": [46.2, 43.3, 40.5]}, {"nucleus": "¹⁷O", "count": 1, "place_Å": "-2.01 1.15 2.29", "from_the_nearest_atom_with_the_most_spin_Å": 2.68, "neighbours": "2 Si at 1.61 to 1.63 Å", "spin_on_each_atom": {"HSE06": 0.033, "DD-PBE0": 0.029, "r²SCAN": 0.038, "PBEsol": 0.045}, "spin_in_its_sphere_in_HSE06": {"s": 0.001, "p": 0.028}, "isotropic_a_MHz": {"HSE06": -4.89, "DD-PBE0": -6.23, "r²SCAN": -6.29, "PBEsol": -2.41}, "core's_part_of_a_in_HSE06_MHz": 4.87, "axial_b_MHz": {"HSE06": -6.23, "DD-PBE0": -5.57, "r²SCAN": -7.15, "PBEsol": -7.96}, "principal_values_in_HSE06_MHz": [-17.3, 1.4, 1.26], "axis_of_b_in_HSE06": "0.80 -0.39 -0.46", "quadrupole_coupling_eQVzz/h_MHz": {"HSE06": -5.16, "DD-PBE0": -5.29, "r²SCAN": -4.88, "PBEsol": -4.8}, "η_in_HSE06": 0.35}, {"nucleus": "¹⁷O", "count": 1, "place_Å": "0.44 -0.81 -2.08", "from_the_nearest_atom_with_the_most_spin_Å": 2.96, "neighbours": "1 Si at 1.57 Å and 1 Ga at 1.81 Å", "spin_on_each_atom": {"HSE06": 0.012, "DD-PBE0": 0.01, "r²SCAN": 0.015, "PBEsol": 0.02}, "spin_in_its_sphere_in_HSE06": {"s": 0.001, "p": 0.01}, "isotropic_a_MHz": {"HSE06": -6.73, "DD-PBE0": -6.66, "r²SCAN": -7.67, "PBEsol": -6.3}, "core's_part_of_a_in_HSE06_MHz": 1.55, "axial_b_MHz": {"HSE06": -2.28, "DD-PBE0": -1.93, "r²SCAN": -2.83, "PBEsol": -3.52}, "principal_values_in_HSE06_MHz": [-11.3, -4.45, -4.44], "axis_of_b_in_HSE06": "-0.36 -0.01 0.93", "quadrupole_coupling_eQVzz/h_MHz": {"HSE06": -4.59, "DD-PBE0": -4.61, "r²SCAN": -4.32, "PBEsol": -4.44}, "η_in_HSE06": 0.45}, {"nucleus": "¹⁷O", "count": 1, "place_Å": "-2.77 -1.32 1.74", "from_the_nearest_atom_with_the_most_spin_Å": 2.68, "neighbours": "2 Si at 1.60 to 1.62 Å", "spin_on_each_atom": {"HSE06": 0.006, "DD-PBE0": 0.005, "r²SCAN": 0.007, "PBEsol": 0.009}, "spin_in_its_sphere_in_HSE06": {"s": 0.001, "p": 0.005}, "isotropic_a_MHz": {"HSE06": -4.38, "DD-PBE0": -4.05, "r²SCAN": -4.86, "PBEsol": -4.67}, "core's_part_of_a_in_HSE06_MHz": 0.7, "axial_b_MHz": {"HSE06": -1.33, "DD-PBE0": -1.2, "r²SCAN": -1.55, "PBEsol": -1.7}, "principal_values_in_HSE06_MHz": [-7.05, -3.3, -2.81], "axis_of_b_in_HSE06": "-0.68 0.18 0.71", "quadrupole_coupling_eQVzz/h_MHz": {"HSE06": -5.28, "DD-PBE0": -5.37, "r²SCAN": -5.02, "PBEsol": -4.98}, "η_in_HSE06": 0.29}, {"nucleus": "¹⁷O", "count": 1, "place_Å": "2.18 0.65 -0.15", "from_the_nearest_atom_with_the_most_spin_Å": 2.98, "neighbours": "1 Si at 1.58 Å and 1 Ga at 1.81 Å", "spin_on_each_atom": {"HSE06": 0.005, "DD-PBE0": 0.004, "r²SCAN": 0.007, "PBEsol": 0.011}, "spin_in_its_sphere_in_HSE06": {"p": 0.005}, "isotropic_a_MHz": {"HSE06": -0.59, "DD-PBE0": -0.69, "r²SCAN": -0.7, "PBEsol": -0.19}, "core's_part_of_a_in_HSE06_MHz": 0.8, "axial_b_MHz": {"HSE06": -1.35, "DD-PBE0": -1.12, "r²SCAN": -1.66, "PBEsol": -2.12}, "principal_values_in_HSE06_MHz": [-3.29, 0.81, 0.69], "axis_of_b_in_HSE06": "0.86 -0.12 -0.50", "quadrupole_coupling_eQVzz/h_MHz": {"HSE06": -4.41, "DD-PBE0": -4.43, "r²SCAN": -4.17, "PBEsol": -4.28}, "η_in_HSE06": 0.48}, {"nucleus": "¹⁷O", "count": 1, "place_Å": "-3.03 0.53 -0.07", "from_the_nearest_atom_with_the_most_spin_Å": 2.81, "neighbours": "2 Si at 1.60 to 1.63 Å", "spin_on_each_atom": {"HSE06": 0.005, "DD-PBE0": 0.004, "r²SCAN": 0.006, "PBEsol": 0.008}, "spin_in_its_sphere_in_HSE06": {"p": 0.004}, "isotropic_a_MHz": {"HSE06": 1.41, "DD-PBE0": 1.43, "r²SCAN": 1.26, "PBEsol": 2.16}, "core's_part_of_a_in_HSE06_MHz": 0.78, "axial_b_MHz": {"HSE06": -1.16, "DD-PBE0": -1.01, "r²SCAN": -1.42, "PBEsol": -1.59}, "principal_values_in_HSE06_MHz": [2.82, 2.33, -0.91], "axis_of_b_in_HSE06": "-0.58 0.79 0.19", "quadrupole_coupling_eQVzz/h_MHz": {"HSE06": -5.33, "DD-PBE0": -5.43, "r²SCAN": -5.08, "PBEsol": -5.02}, "η_in_HSE06": 0.12}], "agreement_between_methods": {"about": "Each is against HSE06. The overlap is 1 − Σ|s − s′|/Σ(|s| + |s′|) over all atoms, and is 1 where their spins are the same. The counts and the mean are over the shells above that have a principal value of 5 MHz or more in HSE06, and the mean is of the changes' sizes, in the principal value whose axis lies nearest to that of HSE06's largest.", "DD-PBE0": {"overlap_of_the_atoms'_spins": 0.99, "shells_with_the_same_sign_of_a": "6 of 6", "same_strongest_shell": true, "mean_change_in_the_largest_principal_value_percent": 5}, "r²SCAN": {"overlap_of_the_atoms'_spins": 0.99, "shells_with_the_same_sign_of_a": "6 of 6", "same_strongest_shell": true, "mean_change_in_the_largest_principal_value_percent": 15}, "PBEsol": {"overlap_of_the_atoms'_spins": 0.96, "shells_with_the_same_sign_of_a": "6 of 6", "same_strongest_shell": true, "mean_change_in_the_largest_principal_value_percent": 9}}, "host_crystal": {"space_group": "P3_221", "primitive_cell_Å": ["4.9192 0.0000 0.0000", "-2.4596 4.2602 0.0000", "0.0000 0.0000 5.4160"], "supercell_matrix": [[-2, 1, 0], [-2, -3, 0], [2, 1, 2]], "nearest_image_Å": 13}, "run_times": ["a rough start in PBEsol or PBEsol+U, an HSE06 relaxation, and the couplings in HSE06 and then in the three other methods, in VASP (144 atoms): 5,072 s on 16 vCPUs (AMD EPYC)."]}